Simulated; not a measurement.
{"formula": "C10H12S4", "space_group": "P-1", "property": "refractive index and optical absorption", "method": {"name": "r²SCAN+rVV10 by independent particles, moved to HSE06's gap, without excitons, local fields, phonons or spin–orbit coupling", "program": "dft", "known_error": "In our tests on three crystals of molecules or rare-gas atoms the refractive index was 6 to 9% too high, partly because their relaxed cells are denser than the measured ones."}, "notes": ["Local fields, which are strong in a molecule or a molecular ion, would lower the index most along its bonds, and can halve the birefringence.", "The onsets rest on HSE06's gap, which is too narrow in such crystals, and leave out excitons, which lower a real edge and so take back much of that error, or reverse it. In our two tests, that gap lay 0.3 and 0.4 eV above the measured edge of absorption.", "The remaining notes are on the crystal's structure and ground state.", "In a crystal of molecules, the gap in r²SCAN+rVV10 was typically 35 to 45% narrower than by G₀W₀ in our tests."], "structure": {"cell": {"a": 5.963, "b": 6.28, "c": 7.767, "alpha": 107.12, "beta": 100.11, "gamma": 95.57}, "sites": [["C", "2i", 0.0151, 0.1132, 0.0298], ["C", "2i", 0.2671, 0.7652, 0.5774], ["C", "2i", 0.3129, 0.1916, 0.6901], ["C", "2i", 0.3878, 0.0084, 0.1884], ["C", "2i", 0.4097, 0.984, 0.7003], ["H", "2i", 0.2297, 0.7662, 0.4344], ["H", "2i", 0.1413, 0.1862, 0.7224], ["H", "2i", 0.1007, 0.7403, 0.616], ["H", "2i", 0.4191, 0.3471, 0.785], ["H", "2i", 0.3501, 0.6186, 0.5803], ["H", "2i", 0.2915, 0.2012, 0.5496], ["S", "2i", 0.2097, 0.753, 0.0405], ["S", "2i", 0.2774, 0.2568, 0.1726]], "relaxed_in": "r²SCAN+rVV10", "starting_structure": "a measured one from the Crystallography Open Database"}, "values": {"refractive_index_at_long_wavelengths": 1.95, "electronic_permittivity": 3.79, "refractive_index_at_589_nm": 2.02, "refractive_index_at_589_nm_by_polarisation": {"at 26° from c": 1.68, "perpendicular to the ac plane": 2.09, "at 36° from a": 2.26}, "birefringence_at_long_wavelengths": 0.498, "birefringence_at_589_nm": 0.571, "abbe_number": 14, "onset_of_direct_absorption_at_1_per_μm_eV": 3.13, "onset_above_band_gap_eV": 0.19, "onset_of_direct_absorption_at_10_per_μm_eV": 3.56, "direct_absorption_at_589_nm_per_μm": 0, "efficiency_of_an_ideal_solar_cell_0.5_μm_thick_by_direct_absorption_percent": 3.8}, "ground_state": {"method": "r²SCAN+rVV10", "program": "dft", "energy_above_hull_meV_per_atom": 165, "magnetic_order": "none"}, "notes_on_the_results": {"notes": ["Every transition is moved up by 0.82 eV, which makes the least direct gap 2.94 eV, as in HSE06. That is also its band gap.", "The transition across r²SCAN+rVV10's least direct gap, at Γ, is weak: its Kane energy 2|p|²/m is 0.13 eV, as a mean over polarisations. The first transition at that point whose mean Kane energy is 1 eV or more lies 1.14 eV higher.", "Some polarisation reaches 1 per μm at 2.96 eV, and at 3.44 eV all of them do, a spread of 0.48 eV. The first polarisation lies at 33° from b and the last perpendicular to the ab plane, 64° apart.", "Up to 10 eV, the mean ε₂, smoothed by 0.1 eV, has 6 peaks, of which the lowest in energy and the most prominent are 2.5 at 4.1 eV, 2.4 at 5.1 eV, 2.1 at 5.7 eV and 3.9 at 8.5 eV.", "Sunlight (AM1.5G) offers 2.2 mA/cm² above the band gap of 2.94 eV, of which a film 500 nm thick on a mirror, with no reflection at its front, absorbs 1.6. With only the radiative loss of a perfect absorber with that gap, a film's efficiency would be 3.8%.", "The remaining notes are on the crystal's structure and ground state.", "Its volume ends 8% smaller than in the measured structure from which it began. The calculation leaves out thermal and zero-point expansion."]}, "run_times": {"this_property": ["HSE06 single point with band energies (26 atoms, 45 k-points, bands at 8 k-points): 30 s on 16 vCPUs (Intel Xeon).", "r²SCAN+rVV10 single point with independent-particle optics (26 atoms, 75 k-points, 103 bands, k·p interpolation between the k-points): 17 s on 16 vCPUs (AMD EPYC).", "r²SCAN+rVV10 single point with independent-particle optics (26 atoms, 75 k-points, 1 k-point for the optics, 35 empty bands): 8 s on 16 vCPUs (AMD EPYC).", "Together these used 15 vCPU-minutes."]}}